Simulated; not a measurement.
{"formula": "La3Ir2Zn3", "space_group": "Cmcm", "property": "optical response and colour of a metal", "method": {"name": "r²SCAN", "program": "dft", "known_error": "In our tests on 21 metals, its reflectance near 633 nm missed the measured one by 4 percentage points in the median, but by 19 to 28 in copper, TiN and AuAl₂, and in an earlier test by 38 in VN."}, "notes": ["The spectrum is that of independent particles, without local fields or spin–orbit coupling. The free electrons' damping isn't calculated, but taken as 0.1 eV. The transitions between bands are smeared by 0.1 eV, and their lifetimes, which would smooth peaks and dips, are left out.", "A reflectance is a flat surface's at normal incidence, and the colour is that of its mirror reflection in daylight. They and ε are means over polarisations. The film is free-standing and has that mean ε, and the sunlight is AM1.5G. The sphere is far smaller than the wavelength, and a value for a range is a mean over photon energy.", "r²SCAN misplaces the f levels of La, so the transitions from or to them are unreliable.", "The lowest plasmon is taken as the first energy at which ε₁ rises through zero with an ε₂ under 2, or under 5 if that zero is sharp. The strongest peak of energy loss can lie far higher. Over 8 eV ε₁ often grazes zero, so the plasmon can be many eV wide, and another zero could have counted. Its energy hasn't been tested against measurement."], "values": {"unscreened_plasma_energy_of_free_electrons_eV": 2.87, "least_unscreened_plasma_energy_over_polarisations_eV": 2.12, "polarisation_of_plasmon_and_onset": "along a", "lowest_plasmon_eV": 12.38, "interband_onset_eV": null, "reflectance_percent": {"450 nm": 52, "550 nm": 53, "633 nm": 53, "650 nm": 53}, "permittivity_at_633_nm": {"ε1": 0.21, "ε2": 20}, "interband_ε2": {"0.5 eV": 83, "0.75 eV": 47, "1 eV": 32, "1.25 eV": 26, "1.5 eV": 22, "2 eV": 20, "3 eV": 14, "5 eV": 6.0}, "colour_CIELAB": {"L*": 78, "a*": 0, "b*": 1, "C*": 1}, "sunlight_absorbed_by_an_opaque_piece_percent": 42, "daylight_through_a_10_nm_film_percent": 24, "width_of_hyperbolic_range_eV": 0.0, "absorption_of_a_small_sphere_in_water_um2_per_um3": {"400 to 700 nm": 15, "700 to 1350 nm": 6.0}, "mean_interband_ε2_from_800_to_2500_nm": 38}, "structure": {"cell": {"a": 4.126, "b": 10.692, "c": 16.467}, "sites": [["La", "4c", 0, 0.1621, 0.25], ["La", "8f", 0, 0.4371, 0.1028], ["Ir", "8f", 0, 0.2695, 0.6167], ["Zn", "4c", 0, 0.8662, 0.25], ["Zn", "8f", 0, 0.161, 0.0327]], "relaxed_in": "r²SCAN", "starting_structure": "a calculated one from the Alexandria database"}, "ground_state": {"method": "r²SCAN", "program": "dft", "energy_above_hull_meV_per_atom": 25, "magnetic_order": "none"}, "notes_on_the_results": {"notes": ["The free electrons' plasma energy is 2.87 eV (3.6 along a, 2.1 along b and 2.7 along c). The plasmon is given for light polarised along a, where the crystal conducts best. That polarisation's ε₁ first rises through zero at 1.56 eV, but with an ε₂ of 24 that is too damped to count as a plasmon. The lowest zero that is sharp, or has little loss, is the plasmon at 12.38 eV.", "For light polarised along a, the ε₂ of the transitions between bands is already over 1 at 0.3 eV, the lowest energy that is looked at, so no onset is given. A clear window, in which it stays under 1 just above the plasmon, is looked for only where the plasmon lies under 5 eV.", "At 633 nm, by axis, ε is −2.5 + 24i along a, 4.8 + 17i along b and −1.7 + 19i along c. Depending on the polarisation, it reflects 58% along a, 47% along b and 55% along c, a contrast of 12 points by the unrounded values.", "The absorption of a small sphere of it in water has no strong, clear peak between 0.5 and 5 eV, but rises to 88 μm² per μm³ by 5 eV. The sphere's plasmon needs ε₁ near −3.5 and a small ε₂.", "From 1.56 eV to 2.57 eV, ε₁ is negative for one polarisation and positive for another, and that is the widest of several such stretches. But to count as hyperbolic it has to be larger in size than ε₂ in both, and no such range is 0.05 eV wide. Within that stretch it comes nearest at 2.38 eV, where ε is −3.8 + 18i along a, 4.0 + 19i along b and −2.4 + 15i along c."]}, "run_times": {"this_property": ["r²SCAN single point with independent-particle optics (16 atoms, 192 k-points, 300 bands, k·p interpolation between the k-points): 2.2 min on 16 vCPUs (AMD EPYC)."]}}